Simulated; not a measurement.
{"formula": "AgReO2F4", "space_group": "P-42_1m", "property": "refractive index and optical absorption", "method": {"name": "r²SCAN+rVV10 by independent particles, moved to HSE06's gap, without excitons, local fields, phonons or spin–orbit coupling", "program": "dft", "known_error": "In our tests on 54 crystals with direct gaps over 1.2 eV, it missed the refractive index measured below the gap by 3% on average, while Abbe numbers were about a quarter too high, and absorption near the edge was often only half the measured."}, "notes": ["Local fields would lower the index and the absorption most for light polarised perpendicular to its layers. In our tests on four layered semiconductors, that index less the one within the layers was 0.2 to 0.6 too high, so a large birefringence may be half the real one, and a small one many times too small or of the wrong sign. If p, d or f levels of Re form a band edge, spin–orbit coupling mixes them, which can brighten a weak or forbidden transition, though not one that parity forbids, and can shrink the spread between polarisations.", "The onsets share the error of HSE06's gap. In our tests on 25 oxides of early transition metals to which it gave 2 to 4 eV, HSE06 missed the measured gap, mostly an edge of absorption, by 0.4 eV on average, and was usually too wide.", "Coordinates of k are in the reciprocal axes of the conventional cell.", "The remaining notes are on the crystal's structure and ground state.", "r²SCAN+rVV10 puts Cu's and Ag's filled d levels too high, so such a compound's gap is typically 1 to 2 eV too narrow, and can close.", "With spin–orbit coupling a gap in r²SCAN+rVV10 is usually too narrow, so it needn't be nearer the real one than the gap without."], "caution": "Some of these results are doubtful; see the notes after them.", "values": {"refractive_index_at_long_wavelengths": 1.81, "electronic_permittivity": 3.29, "refractive_index_at_589_nm": 1.86, "refractive_index_at_589_nm_by_polarisation": {"across c": 1.86, "along c": 1.84}, "birefringence_at_long_wavelengths": 0.017, "birefringence_at_589_nm": 0.018, "abbe_number": 25, "onset_of_direct_absorption_at_1_per_μm_eV": 3.77, "onset_above_band_gap_eV": 0.37, "onset_of_direct_absorption_at_10_per_μm_eV": 4.26, "direct_absorption_at_589_nm_per_μm": 0, "efficiency_of_an_ideal_solar_cell_0.5_μm_thick_by_direct_absorption_percent": 0.8}, "structure": {"cell": {"a": 4.911, "c": 9.657}, "sites": [["Ag", "2c", 0, 0.5, 0.0771], ["Re", "2c", 0, 0.5, 0.6924], ["O", "4e", 0.1907, 0.6907, 0.5851], ["F", "4e", 0.1767, 0.6767, 0.8604], ["F", "4e", 0.2352, 0.7352, 0.272]], "relaxed_in": "r²SCAN+rVV10", "starting_structure": "a calculated one, made by putting other elements into a structure from the Materials Project or the Crystallography Open Database and relaxing it with the learned potential PET-OMat"}, "ground_state": {"method": "r²SCAN+rVV10", "program": "dft", "energy_above_hull_meV_per_atom": 0, "magnetic_order": "none"}, "notes_on_the_results": {"notes": ["Every transition is moved up by 1.41 eV, which makes the least direct gap 3.47 eV, as in HSE06. The band gap in HSE06 is 3.39 eV, and without phonons nothing is absorbed between the two.", "The transition across r²SCAN+rVV10's least direct gap, at a point near k = (0.42, 0.03, 0.5), is forbidden or nearly so: its Kane energy 2|p|²/m is under 0.01 eV. The first transition at that point whose mean Kane energy is 1 eV or more lies 3.05 eV higher.", "Some polarisation reaches 1 per μm at 3.53 eV, and at 3.77 eV all of them do, a spread of 0.24 eV. By axis, it is first reached at 3.53 eV across c and 3.65 eV along c. In between, the strongest absorption falls back to 0.45 per μm, at 3.62 eV.", "Up to 10 eV, the mean ε₂, smoothed by 0.1 eV, has peaks of 2.1 at 4.6 eV, 6.6 at 6.5 eV and 3.5 at 7.9 eV.", "Spin–orbit coupling, which is left out, narrows the least direct gap by 0.23 eV, and may move the onsets by as much."]}, "run_times": {"this_property": ["HSE06 single point with band energies (16 atoms, 75 k-points, bands at 7 k-points): 32 s on 16 vCPUs (AMD EPYC).", "r²SCAN+rVV10 single point with independent-particle optics (16 atoms, 64 k-points, 134 bands, k·p interpolation between the k-points): 59 s on 4 vCPUs (Intel Xeon).", "r²SCAN+rVV10 single point with independent-particle optics (16 atoms, 64 k-points, 1 k-point for the optics, 34 empty bands): 36 s on 4 vCPUs (Intel Xeon).", "Together these used 15 vCPU-minutes."]}}